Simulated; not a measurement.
{"formula": "MnSeS", "space_group": "R3m", "property": "refractive index and optical absorption", "method": {"name": "r²SCAN+rVV10 by independent particles, moved to HSE06's gap, without excitons, local fields, phonons or spin–orbit coupling", "program": "dft", "known_error": "We have no test on magnets, and in our tests on 54 other crystals with direct gaps over 1.2 eV, it missed the refractive index measured below the gap by 3% on average."}, "notes": ["In a magnet one shift for all transitions is crude, and those within an ion's own shell, which colour many such crystals, are missing. Its magnetic order, with its orbitals, has less symmetry than the given structure, and so adds to any difference between polarisations. Domains, or warmth, would average that part out. Local fields would lower the index and the absorption most for light polarised perpendicular to its layers. In our tests on four layered semiconductors, that index less the one within the layers was 0.2 to 0.6 too high, so a large birefringence may be half the real one, and a small one many times too small or of the wrong sign.", "HSE06 can hold up moments and open a false gap in a compound that is really a metal, as many with one d electron or a mixed valence are.", "The onsets share the error of HSE06's gap. In our tests on 44 magnetic insulators of 3d metals, HSE06 missed the measured gap, mostly an edge of absorption, by 0.7 eV on average, and was usually too wide.", "The remaining notes are on the crystal's structure and ground state.", "A non-collinear magnetic order, of which none was calculated, may be lower.", "r²SCAN+rVV10 can choose the wrong magnetic order, or give one to a crystal that really has none."], "caution": "Some of these results are doubtful; see the notes after them.", "values": {"refractive_index_at_long_wavelengths": 4.09, "electronic_permittivity": 16.7, "refractive_index_at_589_nm": 4.01, "refractive_index_at_589_nm_by_polarisation": {"across c": 4.21, "along c": 3.64}, "birefringence_at_long_wavelengths": 1.195, "birefringence_at_589_nm": 0.946, "abbe_number": null, "onset_of_direct_absorption_at_1_per_μm_eV": 0.89, "onset_above_band_gap_eV": 0.49, "onset_of_direct_absorption_at_10_per_μm_eV": 1.11, "direct_absorption_at_589_nm_per_μm": 36, "efficiency_of_an_ideal_solar_cell_0.5_μm_thick_by_direct_absorption_percent": 7.1}, "structure": {"cell": {"a": 3.421, "c": 17.693}, "sites": [["Mn", "3a", 0, 0, 0], ["Se", "3a", 0, 0, 0.2501], ["S", "3a", 0, 0, 0.7381]], "relaxed_in": "r²SCAN+rVV10", "starting_structure": "a calculated one from the Alexandria database"}, "ground_state": {"method": "r²SCAN+rVV10", "program": "dft", "energy_above_hull_meV_per_atom": 8, "magnetic_order": "antiferromagnetic"}, "notes_on_the_results": {"notes": ["Every transition is moved up by 0.23 eV, which makes the least direct gap 0.75 eV, as in HSE06. The band gap in HSE06 is 0.39 eV, and without phonons nothing is absorbed between the two.", "The transition across r²SCAN+rVV10's least direct gap is weak: its Kane energy 2|p|²/m is 0.03 eV, as a mean over polarisations (0.04 across c and 0.02 along c). The first transition at that point whose mean Kane energy is 1 eV or more lies 1.07 eV higher.", "Some polarisation reaches 1 per μm at 0.84 eV, and at 1.04 eV all of them do, a spread of 0.20 eV. By axis, it is first reached at 0.85 eV across c and 1.04 eV along c.", "Up to 8 eV, the mean ε₂, smoothed, has peaks of 16 at 1.4 eV and 17 at 2.4 eV.", "Light of 589 nm lies above the direct gap, so the index there is the real part of a complex one, which we haven't tested and which can change fast with the wavelength. The mean index doesn't rise from 656 nm to 486, where it is 3.92 and 3.39, so it has no Abbe number.", "Sunlight (AM1.5G) offers 67.0 mA/cm² above the band gap of 0.39 eV, of which a film 500 nm thick on a mirror, with no reflection at its front, absorbs 53.2 by direct transitions. With only the radiative loss of a perfect absorber with that gap, a film's efficiency would be 7.1%.", "The order of its spins splits polarisations that the given structure makes alike, so the spread of the onsets is unsure, and the birefringence may owe something to that order.", "The remaining notes are on the crystal's structure and ground state.", "The crystal's relaxation began in space group Cm with 3 atoms in the primitive cell, and ended within 0.03 Å of the higher symmetry of space group R3m.", "In its magnetic order, a distortion strains the crystal by up to 0.4% and shifts atoms by up to 0.02 Å, which is averaged out in the structure that is given.", "Calculated moments can open a gap as narrow as this crystal's in one that is really a metal, as r²SCAN's do in TaSe₂, though a real gap may also be wider."]}, "run_times": {"this_property": ["HSE06 single point with band energies, 4 runs (12 atoms, 30 k-points, spin-polarised): from 80 s (bands at 7 k-points) to 2.0 min (bands at 15 k-points) on 16 vCPUs (AMD EPYC), summing to 6.5 min.", "PBEsol+U single point, 6 runs (12 atoms, 18 k-points, spin-polarised): 13 to 17 s each on 4 vCPUs (AMD EPYC), summing to 88 s.", "PBEsol+U search for the lowest filling of the orbitals (12 atoms, 18 k-points, spin-polarised, light settings): 27 s on 4 vCPUs (AMD EPYC).", "HSE06 single point with band energies (12 atoms, 30 k-points, bands at 13 k-points, spin-polarised): 10 min on 16 vCPUs (AMD EPYC).", "r²SCAN+rVV10 single point with independent-particle optics, 2 runs (12 atoms, 1,152 k-points, spin-polarised): 5.5 min (1 k-point for the optics, 38 empty bands) and 2.8 h (67 empty bands) on 16 vCPUs (AMD EPYC).", "Together these used 52 vCPU-hours."]}}